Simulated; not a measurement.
{"formula": "Ni5O8", "space_group": "R-3m", "property": "orbital make-up of the electronic states", "method": {"name": "r²SCAN+U (U = 2.4 eV on Ni), with Löwdin's projections of the states", "program": "our DFT code", "known_error": "In our tests on eleven compounds of Cr to Ni, VASP's U, which acts on other orbitals than our DFT code's, gave the d states 1 to 9 points more of the valence edge, in one made the lowest empty state another band's, and moved the d states' centre up by up to 0.4 eV and the anion's p down by up to 0.6 in the five where those were compared, while another choice of orbitals often changes a share by 10 to 60% of itself."}, "notes": ["Our DFT code projects the states on free atoms' orbitals, made orthogonal by Löwdin's method, and our own script averages over energy, so counts and shares are approximate.", "A shell's centre is the mean energy of the middle 80% of its filled states, over all its element's atoms, and its marks are the means around their 10% and 90% points. Its count includes its share of the bonds, so a formally empty shell has one too.", "What a shell has below the lowest energy that is counted, as in the 2s bands of N, O and F, is left out, so its count can be short.", "Energies are from the valence-band top, and states are counted down to −12 eV. A shell may have gaps between its marks, so its centre is a mean and needn't be a level. Weight in a distant band can pull a mark far out, and the centre too.", "The U lowers the filled states of the shell that it acts on and raises the empty ones, so these figures depend on its size.", "The shares of the highest filled and the lowest empty state are means over any states that are degenerate with them. Those within 0.3 eV can differ, since a flatter band nearby can outweigh that state.", "The rest of the states lies in shells that aren't named, such as most elements' outer s, or in no orbital, as between the atoms. Most metals' empty p shells aren't projected on, so their neighbours' counts and shares take in part of that weight.", "The remaining notes are on the crystal's structure and ground state.", "In our tests on oxides of divalent Mn or Ni, the gap in r²SCAN with a U was mostly too narrow, by up to 1.8 eV.", "r²SCAN+U can choose the wrong magnetic order, or give one to a crystal that really has none."], "structure": {"cell": {"a": 5.65, "c": 14.461}, "sites": [["Ni", "3a", 0, 0, 0], ["Ni", "3b", 0, 0, 0.5], ["Ni", "9d", 0.5, 0, 0.5], ["O", "6c", 0, 0, 0.2322], ["O", "18h", 0.1537, 0.8463, 0.0973]], "relaxed_in": "r²SCAN+U (U = 2.4 eV on Ni)", "starting_structure": "a calculated one, made by putting other elements into a structure from the Materials Project or the Crystallography Open Database and relaxing it with the learned potential PET-OMat"}, "values": {"filled_shells": {"Ni 3d": {"electrons_per_atom": 8.1, "centre_eV": -3.43, "lower_mark_eV": -6.1, "upper_mark_eV": -1.1}, "O 2p": {"electrons_per_atom": 4.9, "centre_eV": -3.55, "lower_mark_eV": -6.3, "upper_mark_eV": -1.0}}, "shares_within_0.3_eV_of_the_valence_band_top_percent": {"O 2p": 59, "Ni 3d": 38, "the rest": 3}, "shares_within_0.3_eV_of_the_conduction_band_bottom_percent": {"Ni 3d": 52, "O 2p": 43, "the rest": 5}, "shares_of_the_highest_filled_state_percent": {"O 2p": 61, "Ni 3d": 36, "the rest": 3}, "shares_of_the_lowest_empty_state_percent": {"Ni 3d": 56, "O 2p": 37, "the rest": 6}}, "ground_state": {"method": "r²SCAN+U", "program": "our DFT code", "energy_above_hull_meV_per_atom": 59, "magnetic_order": "ferrimagnetic"}, "notes_on_the_results": {"notes": ["The remaining notes are on the crystal's structure and ground state.", "Its opposed Ni moments are equal, as in an antiferromagnet, and it counts as ferrimagnetic only because no symmetry relates their sites."]}, "run_times": {"this_property": ["Our DFT code, r²SCAN+U single point with density of states (13 atoms, 6×6×6 k-mesh, 12×12×12 k-mesh for the density of states, spin-polarised): 32 s on 16 vCPUs (AMD EPYC)."]}}